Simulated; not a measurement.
{"formula": "Ag2In2SeS3", "space_group": "C2", "property": "Seebeck coefficient against doping and temperature", "of": {"carriers": "electrons"}, "method": {"name": "Boltzmann equation at a constant relaxation time, on r²SCAN's bands with spin–orbit coupling and without rVV10", "program": "The DFT code and BoltzTraP2 26.3.1", "known_error": "In our tests on 18 doped crystals with gaps under 1 eV in r²SCAN, it missed 76 measured coefficients by 24 μV/K in the median, and nine in ten by under 100."}, "notes": ["BoltzTraP2 interpolated the bands from 363 k-points that symmetry leaves distinct, and misses further points near the edges by about 1 meV.", "Each mass is that of one parabolic band with as many electrons and the same conductivity or Seebeck coefficient. Those are of the electrons alone, and count the undoped crystal's own among them.", "The values without an axis are for grains of all orientations side by side. In so low a symmetry the axes are the conductivity's principal ones, which are found anew at each doping and temperature.", "While one sign of carrier conducts, the coefficient depends on how the relaxation time changes with energy, and not on its length. The second set of values has scattering in proportion to the density of states, which in doped crystals missed measurements by more, nearly always falling short, and sometimes had the wrong sign.", "The highest power factor is sought among the dopings of 10¹⁷ to 10²¹ per cm³ that give the coefficient the carriers' own sign, and leave the Fermi level within 0.5 eV of the gap.", "Doping only moves the Fermi level in the static crystal's bands, which is crude at 10²¹ per cm³. Phonon drag and polarons are left out, and whether the crystal can be so doped or so heated isn't calculated.", "The remaining notes are on the crystal's structure and ground state.", "r²SCAN+rVV10 puts Cu's and Ag's filled d levels too high, so such a compound's gap is typically 0.6 to 1.1 eV too narrow, and can close."], "caution": "Some of these results are doubtful; see the notes after them.", "structure": {"cell": {"a": 12.827, "b": 5.879, "c": 5.974, "beta": 117.4}, "sites": [["Ag", "4c", 0.1346, 0, 0.8647], ["In", "4c", 0.1251, 0.4866, 0.377], ["Se", "2a", 0, 0.7459, 0], ["S", "2b", 0, 0.2502, 0.5], ["S", "4c", 0.2479, 0.2338, 0.2631]], "relaxed_in": "r²SCAN+rVV10", "starting_structure": "a calculated one from the Open Quantum Materials Database"}, "values": {"net_doping_per_cm3": [1e+18, 1e+19, 1e+20, 1e+21], "seebeck_coefficient_microvolt_per_K": {"300 K": [-229, -81, -25, null], "600 K": [-322, -147, -49, null], "900 K": [-355, -198, -74, null]}, "seebeck_coefficient_with_scattering_by_density_of_states_microvolt_per_K": {"300 K": [-176, -43, -4, null], "600 K": [-260, -90, -9, null], "900 K": [-304, -131, -18, null]}, "seebeck_coefficient_by_axis_microvolt_per_K": {"best conducting": {"300 K": [-228, -81, -24, null], "600 K": [-321, -146, -49, null], "900 K": [-352, -196, -73, null]}, "second": {"300 K": [-229, -82, -25, null], "600 K": [-322, -147, -49, null], "900 K": [-356, -198, -74, null]}, "third": {"300 K": [-230, -82, -25, null], "600 K": [-323, -148, -50, null], "900 K": [-357, -199, -75, null]}}, "conductivity_over_relaxation_time_1e18_per_ohm_m_s": {"300 K": [0.21, 1.8, 11, null], "600 K": [0.19, 1.7, 11, null], "900 K": [0.19, 1.5, 11, null]}, "conductivity_over_relaxation_time_by_axis_1e18_per_ohm_m_s": {"best conducting": {"300 K": [0.23, 2.0, 12, null], "600 K": [0.2, 1.8, 12, null], "900 K": [0.2, 1.7, 11, null]}, "second": {"300 K": [0.21, 1.8, 12, null], "600 K": [0.19, 1.7, 11, null], "900 K": [0.19, 1.6, 11, null]}, "third": {"300 K": [0.19, 1.7, 11, null], "600 K": [0.17, 1.6, 11, null], "900 K": [0.17, 1.4, 10, null]}}, "undoped_seebeck_coefficient_microvolt_per_K": {"600 K": -462, "900 K": -318}, "undoped_seebeck_coefficient_with_scattering_by_density_of_states_microvolt_per_K": {"600 K": -609, "900 K": -394}, "undoped_seebeck_coefficient_by_axis_microvolt_per_K": {"best conducting": {"600 K": -421, "900 K": -306}, "second": {"600 K": -481, "900 K": -324}, "third": {"600 K": -490, "900 K": -326}}, "undoped_conductivity_over_relaxation_time_1e18_per_ohm_m_s": {"600 K": 0.0032, "900 K": 0.07}, "undoped_conductivity_over_relaxation_time_by_axis_1e18_per_ohm_m_s": {"best conducting": {"600 K": 0.0036, "900 K": 0.075}, "second": {"600 K": 0.0032, "900 K": 0.07}, "third": {"600 K": 0.0029, "900 K": 0.064}}, "undoped_carriers_of_each_sign_per_cm3": {"600 K": 1.5e+16, "900 K": 3.7e+17}, "fermi_level_above_the_conduction_band_bottom_eV": {"300 K": [0.01, 0.12, 0.44, null], "600 K": [-0.06, 0.1, 0.43, null], "900 K": [-0.14, 0.06, 0.41, null]}, "conductivity_mass_in_electron_masses": {"300 K": [0.14, 0.15, 0.25, null], "600 K": [0.15, 0.17, 0.25, null], "900 K": [0.17, 0.18, 0.26, null]}, "seebeck_mass_in_electron_masses": {"300 K": [0.12, 0.13, 0.18, null], "600 K": [0.13, 0.14, 0.18, null], "900 K": [0.14, 0.15, 0.18, null]}, "highest_power_factor_over_relaxation_time_1e10_W_per_m_K2_s": {"300 K": 1.3, "600 K": 3.7, "900 K": 6.7}, "doping_at_that_power_factor_per_cm3": {"300 K": 4e+18, "600 K": 1e+19, "900 K": 3e+19}, "seebeck_coefficient_at_that_power_factor_microvolt_per_K": {"300 K": -135, "600 K": -135, "900 K": -130}, "gap_of_these_bands_eV": 0.73}, "ground_state": {"method": "r²SCAN+rVV10", "program": "dft", "energy_above_hull_meV_per_atom": 7, "magnetic_order": "none"}, "notes_on_the_results": {"notes": ["The undoped crystal's own electrons and holes change the coefficient by 10 μV/K or more up to 10¹⁸ per cm³ at 900 K, and the second set's often at heavier doping and lower temperature too. Those values hang on the gap, and on giving electrons and holes the same relaxation time. r²SCAN usually makes a gap too narrow. HSE06 gives these bands a gap of 1.36 eV.", "The bands have a gap of 0.73 eV, against a gap of 0.74 eV without spin–orbit coupling.", "Within 0.3 eV of their bottom, the conduction bands have minima at Γ (one valley).", "The undoped values hang on the gap, and the coefficient above all on the assumption that electrons and holes have the same relaxation time. At 600 K they hold only for a perfect crystal, since a real one's defects can outnumber so few carriers. At 300 K the gap is too wide for the sums to give them.", "A null Seebeck coefficient at one doping is where the Fermi level would lie over 0.5 eV beyond the gap, which wasn't calculated."]}, "run_times": {"this_property": ["r²SCAN single point, 2 runs (8 atoms): 11 s (48 k-points) and 28 s (200 k-points) on 4 vCPUs (AMD EPYC).", "r²SCAN single point with band energies (8 atoms, 128 k-points, bands at 194 k-points): 14 s on 16 vCPUs (AMD EPYC).", "r²SCAN single point with band energies (8 atoms, 128 k-points, bands at 5 k-points): 16 s on 4 vCPUs (AMD EPYC).", "r²SCAN+SOC single point with band energies, 4 runs (8 atoms, 96 k-points): from 23 s (bands at 40 k-points) to 45 s (bands at 146 k-points) on 16 vCPUs (AMD EPYC), summing to 2.3 min.", "BoltzTraP2, band interpolation and Boltzmann transport (8 atoms, 10 bands, 363 irreducible k-points): 21 s on 4 vCPUs (AMD EPYC).", "BoltzTraP2, band interpolation and search for valleys (8 atoms, 10 bands, 363 irreducible k-points): 18 s on 4 vCPUs (AMD EPYC).", "Together these used 47 vCPU-minutes."]}}